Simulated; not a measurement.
{"formula": "C20H32Cl2CuN4O12", "space_group": "P-1", "property": "magnetic ground state among collinear orders", "method": {"name": "r²SCAN+rVV10", "program": "dft", "known_error": "On insulators without a U in our tests, it told rightly whether a magnet has a net moment or is an antiferromagnet in 124 of 135, missed measured ordered moments by 0.4 μB on average, and gave an order to 9 of 22 that really have none. Its competing phases and elements may have used any of our builds. Put on one zero, their energies agreed within 0.13 meV per atom in nine of ten, but about one magnetic run in fifty ended in another state."}, "notes": ["The moments are spins alone, and a site's is that within a sphere whose radius is about 0.4 of its atom's shortest bond.", "A label such as O4 counts that element's sites, in the structure's order.", "r²SCAN binds monovalent Cu in oxides too weakly against divalent Cu and the metal, by about 0.1 eV for each Cu atom in our test against measurement. So it makes Cu₂O unstable against CuO and Cu, though the real one is stable.", "Without a U, the gap in r²SCAN+rVV10 of a compound with moments on an open d shell can be several times too narrow."], "caution": "Some of these results are doubtful; see the notes after them.", "structure": {"cell": {"a": 6.408, "b": 10.19, "c": 10.279, "alpha": 85.59, "beta": 73.76, "gamma": 89.69}, "sites": [["N", "2i", 0.1908, 0.7015, 0.5915], ["N", "2i", 0.3619, 0.0842, 0.3174], ["H", "2i", 0.1029, 0.6023, 0.7832], ["H", "2i", 0.1103, 0.7873, 0.1578], ["H", "2i", 0.1298, 0.8374, 0.7955], ["H", "2i", 0.1525, 0.7709, 0.9378], ["H", "2i", 0.1624, 0.3838, 0.6975], ["H", "2i", 0.181, 0.912, 0.2132], ["H", "2i", 0.2128, 0.2068, 0.619], ["H", "2i", 0.2278, 0.4045, 0.9475], ["H", "2i", 0.2874, 0.1788, 0.94], ["H", "2i", 0.2754, -0.0036, 0.5132], ["H", "2i", 0.286, 0.7882, 0.3956], ["H", "2i", 0.3481, 0.5758, 0.291], ["H", "2i", 0.3932, 0.0487, 0.8785], ["H", "2i", 0.3783, 0.4018, 0.2126], ["H", "2i", 0.4327, 0.1803, 0.1266], ["H", "2i", 0.4654, 0.363, 0.9274], ["Cu", "1a", 0, 0, 0], ["C", "2i", 0.158, 0.5896, 0.6755], ["C", "2i", 0.192, 0.4682, 0.6239], ["C", "2i", 0.2603, 0.4562, 0.4835], ["C", "2i", 0.2654, 0.2099, 0.5092], ["C", "2i", 0.2599, 0.694, 0.4549], ["C", "2i", 0.2945, 0.3281, 0.4262], ["C", "2i", 0.294, 0.5743, 0.4006], ["C", "2i", 0.2986, 0.0905, 0.4538], ["C", "2i", 0.3554, 0.3168, 0.2854], ["C", "2i", 0.3872, 0.1956, 0.2336], ["O", "2i", 0.0583, 0.8725, 0.1894], ["O", "2i", 0.133, 0.8547, 0.8894], ["O", "2i", 0.1559, 0.8168, 0.639], ["O", "2i", 0.2888, 0.0819, 0.9591], ["O", "2i", 0.3318, 0.3398, 0.9055], ["O", "2i", 0.3989, 0.9692, 0.2667], ["Cl", "2i", 0.2101, 0.6046, 0.0534]], "relaxed_in": "r²SCAN+rVV10", "starting_structure": "a measured one from the Crystallography Open Database"}, "values": {"magnetic_order": "ferromagnetic", "kind_of_order_is_decided_in_this_method": false, "net_moment_μB_per_formula_unit": 1.0, "magnetisation_T": 0.018, "site_moments_μB": {"Cu": 0.75, "O4": 0.03}}, "ground_state": {"method": "r²SCAN+rVV10", "program": "dft", "energy_above_hull_meV_per_atom": 261}, "notes_on_the_results": {"notes": ["The lowest orders that were compared lie within 1 meV per magnetic atom of each other, so in this method the crystal would order only below about 10 K, if at all, unless other pairs of spins couple more strongly.", "Its volume ends 6% smaller than in the measured structure from which it began. The calculation leaves out thermal and zero-point expansion.", "The magnetic order is undecided, since the lowest states are too close to rank with confidence. One of them has opposed spins and no net moment, and the values are for another.", "This is the lowest state found from nine collinear starts. With the full k-points, and relaxed only where that promised a gain, the best other state, in which the share of Cu–Cu pairs that are opposed is none at 6.41 Å, all at 10.19 Å and all at 10.28 Å, lies within 0.1 meV per Cu of it."]}}